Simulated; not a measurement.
{"formula": "MoCoGa", "space_group": "F-43m", "property": "band gap under pressure", "method": {"name": "r²SCAN, from cells of slightly less and more volume with the shape and atoms relaxed, at 0 K", "program": "dft", "known_error": "In our tests of r²SCAN on nine mostly stiff crystals without moments, the gap's dE/d ln V was on average 1.0 eV from the measured one and its dE/dP 7 meV per GPa, though a soft crystal's error per GPa can be many times that."}, "notes": ["The remaining notes are on the crystal's structure and ground state.", "r²SCAN puts the magnetic metals Cr, Fe and Co too low in energy beside many of their compounds, so one that has been made can seem unstable, most of all where that element is among its competing phases.", "In an intermetallic compound, boride, carbide or silicide of a transition metal, the gap in r²SCAN can be too wide as well as too narrow."], "caution": "Some of these results are doubtful; see the notes after them.", "structure": {"cell": {"a": 5.581}, "sites": [["Mo", "4a", 0, 0, 0], ["Co", "4c", 0.25, 0.25, 0.25], ["Ga", "4b", 0.5, 0.5, 0.5]], "relaxed_in": "r²SCAN", "starting_structure": "a calculated one from the Alexandria database"}, "values": {"gap_slope_with_pressure_meV_per_GPa": -0.6, "gap_slope_with_log_volume_eV": 0.12, "least_direct_gap_slope_with_log_volume_eV": 0.28, "hydrostatic_bulk_modulus_GPa": 202}, "ground_state": {"method": "r²SCAN", "program": "dft", "energy_above_hull_meV_per_atom": 86, "band_gap_eV": 0.07, "magnetic_order": "none"}, "notes_on_the_results": {"notes": ["With 1% less and more volume (steps of 0.01 in ln V), and the shape and atoms relaxed, the pressure changes by +2.06 and −1.97 GPa, which is a bulk modulus of 202 GPa.", "The r²SCAN gap changes by −1 meV when squeezed and by +1 meV when stretched, so dE/d ln V is 0.12 eV and dE/dP is −0.6 meV per GPa.", "The least direct gap changes by −3 meV when squeezed and by +3 meV when stretched, so its dE/d ln V is 0.28 eV and its dE/dP is −1.4 meV per GPa.", "A slope of under 1 eV in the volume is within the method's error, so even its sign is unsure."]}, "run_times": {"this_property": ["r²SCAN relaxation in a fixed cell, 3 runs (3 atoms, 1,024 k-points, 1 step): 3 s each on 4 vCPUs (AMD EPYC), summing to 9 s.", "r²SCAN single point with band energies, 3 runs (3 atoms, 1,024 k-points, bands at 177 k-points): 4 s each on 4 vCPUs (AMD EPYC), summing to 12 s.", "Together these used 84 vCPU-seconds."]}}